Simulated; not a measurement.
{"formula": "Sc4Rh2PtGa", "space_group": "R-3m", "property": "orbital make-up of the electronic states", "method": {"name": "r²SCAN, with Löwdin's projections of the states", "program": "our DFT code", "known_error": "In our tests on 61 crystals, our DFT code and VASP agreed within 0.05 eV on a centre and 1 point on a share nine times in ten, but another choice of orbitals often changes a share by 10 to 60% of itself, and typically moves a centre by 0.1 eV, or by 0.3 for an early metal's d and 0.7 for a metal's p."}, "notes": ["Our DFT code projects the states on free atoms' orbitals, made orthogonal by Löwdin's method, and our own script averages over energy, so counts and shares are approximate.", "A shell's centre is the mean energy of the middle 80% of its filled states, over all its element's atoms, and its marks are the means around their 10% and 90% points. Its count includes its share of the bonds, so a formally empty shell has one too.", "Energies are from the Fermi level, and states are counted down to −12 eV, or −17 for Sc 3d, Ga 4s and Ga 4p. A shell may have gaps between its marks, so its centre is a mean and needn't be a level. Weight in a distant band can pull a mark far out, and the centre too.", "Densities of states are of both spins, and are converged to about 5%, except beside narrow peaks and in dips. Those at the Fermi level are averaged over about 0.1 eV, so beside a steep edge they take in its tail.", "The rest of the states lies in shells that aren't named, such as most elements' outer s, or in no orbital, as between the atoms. Most metals' empty p shells aren't projected on, so their neighbours' counts and shares take in part of that weight.", "The d shell of Sc is wide enough to take in part of the neighbours' states, so its weight in the filled states and at the Fermi level can be too high.", "These states are calculated without spin–orbit coupling, which would split Pt 5d."], "structure": {"cell": {"a": 4.606, "c": 22.737}, "sites": [["Sc", "6c", 0, 0, 0.1231], ["Sc", "6c", 0, 0, 0.3737], ["Rh", "6c", 0, 0, 0.2499], ["Pt", "3a", 0, 0, 0], ["Ga", "3b", 0, 0, 0.5]], "relaxed_in": "r²SCAN", "starting_structure": "a calculated one from the Alexandria database"}, "values": {"filled_shells": {"Sc 3d": {"electrons_per_atom": 1.8, "centre_eV": -2.55, "lower_mark_eV": -4.9, "upper_mark_eV": -0.5}, "Rh 4d": {"electrons_per_atom": 8.4, "centre_eV": -2.69, "lower_mark_eV": -3.9, "upper_mark_eV": -1.6}, "Pt 5d": {"electrons_per_atom": 8.9, "centre_eV": -4.1, "lower_mark_eV": -4.7, "upper_mark_eV": -2.4}, "Ga 4s": {"electrons_per_atom": 1.3, "centre_eV": -6.79, "lower_mark_eV": -7.9, "upper_mark_eV": -2.3}, "Ga 4p": {"electrons_per_atom": 2.6, "centre_eV": -2.6, "lower_mark_eV": -4.4, "upper_mark_eV": -0.5}}, "states_at_the_fermi_level_per_eV_per_atom": 0.47, "mean_states_per_eV_per_atom_in_ranges_from_the_fermi_level": {"−1.5 to 0 eV": 0.48, "−0.3 to 0 eV": 0.46, "0 to 0.3 eV": 0.45, "0 to 1.5 eV": 0.89}, "shares_at_the_fermi_level_percent": {"Sc 3d": 37, "Rh 4d": 27, "Ga 4p": 12, "Pt 5d": 6, "Ga 4s": 2, "the rest": 16}, "states_at_the_fermi_level_per_eV_per_atom_of_its_element": {"Sc 3d": 0.34, "Rh 4d": 0.51, "Pt 5d": 0.23, "Ga 4s": 0.061, "Ga 4p": 0.45}}, "ground_state": {"method": "r²SCAN", "program": "our DFT code", "energy_above_hull_meV_per_atom": 54, "magnetic_order": "none"}, "notes_on_the_results": {"notes": ["Within 1.5 eV of the Fermi level the density of states, per eV and atom and averaged over about 0.1 eV, is highest (1.53) at the upper end of that range. Within 1.5 eV of the Fermi level it is lowest (0.36) at −1.25 eV."]}, "run_times": {"this_property": ["Our DFT code, r²SCAN single point with density of states (8 atoms, 9×9×9 k-mesh, 17×17×17 k-mesh for the density of states): 27 s on 16 vCPUs (AMD EPYC)."]}}